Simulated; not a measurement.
{"formula": "LiSrBO3", "space_group": "P2_1/c", "property": "relaxed structure and ground state", "method": {"name": "rev-vdW-DF2", "program": "VASP 6.6.1", "in_general": "The crystal is relaxed with density functional theory in VASP, a plane-wave PAW code, using rev-vdW-DF2, a nonlocal van der Waals functional, with spin. DFT starts from a learned potential's guess (PET-MAD or PET-OMat) where that lies near the starting structure, and from the starting structure too where the guess goes far. A few collinear magnetic orders are tried wherever a moment survives, and the relaxation keeps the starting symmetry unless such an order lowers it. All this is at 0 K, for perfectly ordered crystals, without zero-point energy, spin–orbit coupling or a Hubbard U. VASP gives the energies, forces and stresses, and our own optimiser moves the atoms and the cell, with the stress corrected for the finite cutoff."}, "values": {"volume_Å3_per_atom": 11.75, "density_g_per_cm3": 3.61, "formation_energy_eV_per_atom": -2.799, "band_gap_eV": 4.49, "least_direct_gap_eV": 4.74, "magnetic_order": "none"}, "structure": {"cell": {"a": 6.47, "b": 6.714, "c": 7.7, "beta": 122.57}, "sites": [["Li", "4e", 0.0927, 0.0922, 0.1943], ["Sr", "4e", 0.3337, 0.6235, 0.1345], ["B", "4e", 0.2377, 0.1343, 0.9264], ["O", "4e", 0.0593, 0.1114, 0.7169], ["O", "4e", 0.259, 0.5109, 0.5632], ["O", "4e", 0.3872, 0.1996, 0.4936]], "relaxed_in": "rev-vdW-DF2", "starting_structure": "a measured one from the Crystallography Open Database", "before_relaxation": {"space_group": "P2_1/c", "cell": {"a": 6.48, "b": 6.68, "c": 7.702, "beta": 123.11}, "sites": [["Li", "4e", 0.0928, 0.0914, 0.193], ["Sr", "4e", 0.3344, 0.6238, 0.1324], ["B", "4e", 0.2384, 0.1326, 0.927], ["O", "4e", 0.0618, 0.1105, 0.7178], ["O", "4e", 0.2596, 0.5103, 0.5633], ["O", "4e", 0.3867, 0.2007, 0.494]]}}, "measured": ["Measured at an unlisted temperature: a = 6.480 Å, b = 6.680 Å, c = 7.702 Å and β = 123.11° (Cheng et al., Chemistry of Materials 13, 1841, 2001; COD 4001744). The relaxed volume is 0.9% larger. In the measured cell, the relaxed fractional coordinates put every atom within 0.02 Å of its measured place."], "notes_on_the_results": {"notes": ["Relaxed LiSrBO₃: space group P2_1/c, 24 atoms in the primitive cell, 11.75 Å³ per atom, 3.61 g/cm³", "Neighbours: Li has 5 O at 1.96 to 2.18 Å. Sr has 7 O at 2.50 to 2.70 Å. B has 3 O (1 at 1.38, 1 at 1.39 and 1 at 1.40 Å). O1 has 1 B at 1.40 Å, 2 Li at 2.01 and 2.02 Å and 2 Sr at 2.53 and 2.69 Å. O2 has 1 B at 1.39 Å, 2 Li at 1.96 and 2.13 Å and 2 Sr at 2.50 and 2.56 Å. O3 has 1 B at 1.38 Å, 1 Li at 2.18 Å and 3 Sr (2 at 2.53 and 1 at 2.70 Å). The shortest Li–B distance is 2.37 Å, Li–Li 2.84 Å, Sr–B 3.01 Å, Li–Sr 3.18 Å and Sr–Sr 3.87 Å.", "Formation energy: −2.799 eV per atom, from bcc Li (space group Im-3m), fcc Sr (space group Fm-3m), α-rhombohedral B (space group R-3m) and O₂ molecules.", "Magnetism: no moments survive from a start with parallel spins.", "Band gap (rev-vdW-DF2): 4.49 eV, indirect, from the zone-boundary point k = (0.5, 0, 0) to Γ. The least direct gap is 4.74 eV, at a point near k = (0.02, 0, 0.06). Here k is in the reciprocal axes of the conventional cell."]}, "run_times": {"this_calculation": ["The learned potential PET-MAD, first guess at the structure, which DFT may not use (24 atoms): 10 s on 4 vCPUs (Intel Xeon).", "VASP, rev-vdW-DF2 single point, 2 runs (24 atoms): 65 s (3×3×3 k-mesh, spin-polarised, light settings) and 2.9 min (72 k-points) on 32 vCPUs.", "The learned potential PET-OMat, finite-difference Hessian to precondition DFT's relaxation (24 atoms): 11 s on 4 vCPUs (AMD EPYC).", "VASP, rev-vdW-DF2 relaxation (24 atoms, 3×3×3 k-mesh, 4 steps): 4.8 min on 32 vCPUs (Intel Xeon).", "VASP, rev-vdW-DF2 single point with band energies (24 atoms, 36 k-points, bands at 109 k-points): 5.1 min on 32 vCPUs (Intel Xeon).", "Together these used 7.4 vCPU-hours."]}}